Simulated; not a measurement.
{"formula": "LaTiSbO6", "space_group": "P312", "property": "effective masses", "method": {"name": "r²SCAN without spin–orbit coupling or phonons, as the bare bands' conductivity masses, averaged over each edge's carriers at 300 K", "program": "The DFT code and BoltzTraP2 26.3.1", "known_error": "We have no test on bands as narrow as its holes', whose masses depend strongly on the functional, and whose real carriers often hop as small polarons, while in our tests the electrons' masses of 12 semiconductors were 8% off HSE06's."}, "notes": ["A carrier's mass is the harmonic mean over directions.", "The distance to the next band is the least at one k-point, among the states within 0.1 eV of the edge.", "Coordinates of k are in the reciprocal axes of the conventional cell.", "The remaining notes are on the crystal's structure and ground state.", "In a wide-gap oxide of Ti, V, Nb, Ta, Mo or W, the gap in r²SCAN is typically 0 to 15% below the measured edge of absorption, by our tests."], "caution": "Some of these results are doubtful; see the notes after them.", "values": {"electron_mass_mₑ": 1.2, "electron_masses_by_direction_mₑ": {"in the ab plane": 0.9, "along c": 3.4}, "electron_density_of_states_mass_mₑ": 1.3, "effective_density_of_conduction_states_at_300_K_per_cm3": 3.6e+19, "conduction_bottom_at": "Γ", "distance_to_the_next_conduction_band_eV": 0.67, "hole_mass_mₑ": 7.7, "hole_masses_by_direction_mₑ": {"in the ab plane": 12, "along c": 4.4}, "hole_density_of_states_mass_mₑ": 22, "effective_density_of_valence_states_at_300_K_per_cm3": 2.7e+21, "valence_top_at": "near k = (0.25, 0.25, 0.12)", "distance_to_the_next_valence_band_eV": 0.0}, "structure": {"cell": {"a": 5.225, "c": 5.187}, "sites": [["La", "1a", 0, 0, 0], ["Ti", "1d", "1/3", "2/3", 0.5], ["Sb", "1f", "2/3", "1/3", 0.5], ["O", "6l", 0.0019, 0.3754, 0.289]], "relaxed_in": "r²SCAN", "starting_structure": "a calculated one from the Materials Project"}, "ground_state": {"method": "r²SCAN", "program": "dft", "energy_above_hull_meV_per_atom": 8, "magnetic_order": "none"}, "notes_on_the_results": {"notes": ["HSE06 puts the valence top near k = (0.25, 0, 0), so the holes' masses may differ from these.", "The remaining notes are on the crystal's structure and ground state.", "The crystal lies 8 meV per atom above another structure of this formula, one built by analogy with a form of LaTiTaO₆, in space group Pna2_1."]}, "run_times": {"this_property": ["r²SCAN single point with band energies, 3 runs (9 atoms, 81 k-points): from 8 s (bands at 1 k-point) to 14 s (bands at 122 k-points) on 4 vCPUs (AMD EPYC), summing to 32 s.", "r²SCAN single point with band energies, 3 runs (9 atoms, 81 k-points): from 8 s (bands at 320 k-points) to 12 s (bands at 292 k-points) on 16 vCPUs (AMD EPYC), summing to 29 s.", "BoltzTraP2, band interpolation and Boltzmann transport (9 atoms, 7 bands, 439 irreducible k-points): 10 s on 4 vCPUs (Intel Xeon).", "Together these used 11 vCPU-minutes."]}}